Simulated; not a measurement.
{"formula": "LaIrF6", "space_group": "Fm-3m", "property": "refractive index and optical absorption", "method": {"name": "r²SCAN by independent particles, moved to HSE06's gap, without excitons, local fields, phonons or spin–orbit coupling", "program": "dft", "known_error": "In our tests on 54 crystals with direct gaps over 1.2 eV, it missed the refractive index measured below the gap by 3% on average, while Abbe numbers were about a quarter too high, and absorption near the edge was often only half the measured."}, "notes": ["If p, d or f levels of Ir form a band edge, spin–orbit coupling mixes them, which can brighten a weak or forbidden transition, though not one that parity forbids. r²SCAN misplaces the f levels of La, so the transitions from or to them are unreliable.", "If this gap lies between the filled and the empty d levels of Ir, excitations within that shell can absorb light far below it.", "The onsets share the error of HSE06's gap. We have no test on such crystals, and in our tests on nine compounds of Pd, Pt or Ir without moments, none an oxide, fluoride or chloride, HSE06 missed the measured gap by 0.3 eV on average, either way.", "The remaining notes are on the crystal's structure and ground state.", "In our tests on compounds of Rh, Ir, Pd, Pt or Au with oxygen or a halogen, the gap in r²SCAN was typically 30 to 50% narrower than HSE06's, which may itself be too wide.", "With spin–orbit coupling a gap in r²SCAN is usually too narrow, so it needn't be nearer the real one than the gap without."], "caution": "Some of these results are doubtful; see the notes after them.", "values": {"refractive_index_at_long_wavelengths": 1.5, "electronic_permittivity": 2.25, "refractive_index_at_589_nm": 1.51, "abbe_number": 51, "onset_of_direct_absorption_at_1_per_μm_eV": 4.81, "onset_above_band_gap_eV": 0.36, "onset_of_direct_absorption_at_10_per_μm_eV": 5.45, "direct_absorption_at_589_nm_per_μm": 0, "efficiency_of_an_ideal_solar_cell_0.5_μm_thick_by_direct_absorption_percent": 0.0}, "structure": {"cell": {"a": 8.646}, "sites": [["La", "4a", 0, 0, 0], ["Ir", "4b", 0.5, 0.5, 0.5], ["F", "24e", 0.2685, 0, 0]], "relaxed_in": "r²SCAN", "starting_structure": "a calculated one from the Alexandria database"}, "ground_state": {"method": "r²SCAN", "program": "dft", "energy_above_hull_meV_per_atom": 105, "magnetic_order": "none"}, "notes_on_the_results": {"notes": ["Every transition is moved up by 1.63 eV, which makes the least direct gap 4.47 eV, as in HSE06. The band gap in HSE06 is 4.45 eV, and without phonons nothing is absorbed between the two.", "The transition across r²SCAN's least direct gap, at X, is forbidden or nearly so: its Kane energy 2|p|²/m is under 0.01 eV. No transition at that point up to 3.0 eV higher has a mean Kane energy of 1 eV.", "Direct absorption that is under 1 per μm, but can still matter in a thick piece, begins at the least direct gap of 4.47 eV.", "Up to 11 eV, the mean ε₂, smoothed by 0.1 eV, has peaks of 0.77 at 5.6 eV, 2.4 at 7.2 eV, 2.6 at 9.3 eV and 3.7 at 10.1 eV.", "Spin–orbit coupling, which is left out, narrows the least direct gap by 0.28 eV, and may move the onsets by as much."]}, "run_times": {"this_property": ["HSE06 single point (8 atoms, 4×4×4 k-mesh): 11 s on 16 vCPUs (AMD EPYC).", "r²SCAN single point with independent-particle optics, 2 runs (8 atoms, 5×5×5 k-mesh): 6 s (1 k-point for the optics, 33 empty bands) and 38 s (49 empty bands, k·p interpolation between the k-points) on 4 vCPUs (AMD EPYC).", "Together these used 5.9 vCPU-minutes."]}}